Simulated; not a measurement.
{"film": "amorphous InGaZnO₄ of low density (5.24 g/cm³)", "defect": "one added H", "method": "Plane-wave PAW DFT in VASP 6.6.1, with the potentials In_d, Ga_d_GW, Zn, O and H, at 450 eV, in a periodic amorphous cell of about 72 metal atoms, made self-consistent at the one k-point (¼, ¼, ¼). Each run begins with a rough one in PBEsol, which in a charged cell gives a BRMIX warning, as it starts from neutral atoms. Every run is a single point at a structure that r²SCAN relaxed in our DFT code, in a cell that a learned potential had quenched. A defect's structure is a minimum from a search about one site. It needn't be the lowest there, nor its charge the stable one. The cell has one defect for about 100 O, and a uniform background cancels any charge. Its O are matched to the perfect film's by the least movement, which also names any vacant site, and a distance from the defect is from the nearest of that site and its H. The O K edge is the absorption of X-rays by one O's 1s electron, in the dipole approximation, as the mean of three polarisations. The cell is made self-consistent, without spin, with a whole 1s electron or half of one taken from that O and from the cell, in the meta-GGA r²SCAN or LAK. With that density held, the empty levels are found at four special k-points. A line's energy is its level, plus the cost in total energy of the whole hole in the same functional, plus one constant for each method, which puts crystalline ZnO's highest peak at 537.6 eV, the median of seven published spectra, which span 1.1 eV. Lines are Gaussians, 1 eV wide at half height, and there are no vibrations or excitations of a second electron. Everything is for 528 to 548 eV. The edge is where the cross-section first reaches 0.25 Mb, the mean energy is weighted by it, and a peak is a maximum that stands out by 3% of the highest. An initial-state shift is the depth of r²SCAN's 1s level with no hole, less the mean in the perfect cell. For that, the levels of the half of the atoms that lie furthest from the defect are aligned with the perfect cell's. The O is the hydroxyl's, or at a vacancy the one within 4 Å whose level the vacancy changes most, up or down. It's compared with the O at the same site of the perfect film. A film's spectrum would be the mean over all its O. The initial-state shifts aren't corrected for the charged defect's periodic images or background. In, Ga and Zn count as bonded to O within 2.65, 2.35 and 2.5 Å, and to H within 2.45, 2.2 and 2.25, and H to O within 1.3.", "film's_making": "The film is modelled by 8 cubic, periodic and stoichiometric cells of 168 atoms, with no surface and no hydrogen of their own. A learned potential cooled each from a melt, at 10 K/ps from 1,900 to 700 K, in a swollen box that it then released, which left it less dense, with wider voids. r²SCAN relaxed the cells to zero pressure, though a cube keeps a shear stress of about 1 GPa, and aged them: it put a vacancy (neutral, and +2) or a proton at each O, or a hydride beside each metal atom, relaxed, undid that and relaxed again, and kept any form that was over 0.04 eV lower with no O–O or metal–metal bond. A wider search can still find lower ones. A sputtered or ALD film isn't made so, and its structure may differ.", "known_errors": "At three sites in r²SCAN with a whole hole, a 3×3×3 mesh in place of the four k-points changed the cross-section by 1% on average, and moved the edge and peaks by at most 0.1 eV, though a faint peak can come or go. No larger cell was tried, and no second code has repeated a spectrum.", "lab_check": "Six measured peaks of crystalline β-Ga₂O₃, In₂O₃ and Mg(OH)₂ were compared with our nearest ones. On the scale that we had fixed beforehand, from the highest peaks of ZnO and MgO, r²SCAN's with a whole hole were 1.0 eV off on average, or 30% of the peaks' spacing, which misses our bar of 15%. That matched different peaks of MgO, so after seeing the spectra we set the scale here on ZnO alone. On it the miss is 0.5 eV (15%) with a whole hole in either functional, which is no fresh test. Half a hole does as well on the oxides, but gives no separate first peak in the hydroxide. The heights weren't checked, and we found no measured spectrum of a film like these or of a defect.", "series": "O K edges: added H atoms in amorphous InGaZnO₄ of low density (5.24 g/cm³)", "cell": {"name": "cell 2, site 87", "atoms_with_no_defect": "In24 Ga24 Zn24 O96", "side_Å": 13.11, "film's_density_g/cm³": 5.24}, "charge": "+1", "hydrogen_is": "a hydroxyl", "atoms_within_4_Å_of_the_defect_or_described_below,_by_their_numbers_in_this_cell,_xyz_in_Å": "H 168: 0.00 0.00 0.00; O 87: -0.62 0.38 -0.67; O 102: 1.17 0.05 1.41; In 0: 0.17 2.34 -1.03; Zn 64: -0.04 1.37 2.20; Ga 28: 0.96 -1.77 1.80; In 1: -2.71 -0.11 -0.47; O 105: 0.01 -2.75 0.60; Zn 63: -0.64 -0.67 -2.67; O 128: 0.41 2.93 0.95; O 133: -1.74 0.65 2.57; O 103: -2.08 -1.77 -1.65; O 165: 2.40 2.00 -1.04; O 141: 0.84 0.67 -3.16; Ga 34: 2.96 0.41 1.84; Zn 51: -1.22 -3.26 -0.73; O 159: -3.05 -1.48 1.14; O 129: 2.55 -2.41 1.09; Ga 39: 1.60 -3.32 -0.43; O 137: 2.30 -2.38 -1.93; O 81: -1.95 0.77 -3.28; O 132: 0.37 -1.69 3.55; O 125: -1.76 3.24 -1.43", "O": "atom 87", "is": "a hydroxyl's O", "neighbours_(and_how_many_O_each_metal_has)": "In at 2.14 Å (5 O), In at 2.16 Å (5 O), Zn at 2.26 Å (5 O); H at 0.984 Å", "from_the_defect_Å": 0.98, "in_the_perfect_film": "Zn at 2.00 Å (5 O), In at 2.04 Å (5 O), In at 2.05 Å (5 O)", "moved_from_there_Å": 0.15, "initial-state_shift_in_r²SCAN_eV": 1.19, "of_which_the_change_from_the_perfect_film_eV": 1.66, "absorption_in_the_perfect_film": {"cross-section_in_Mb_at_every_0.5_eV_from_528_eV": {"r²SCAN, whole hole": "0.00 0.00 0.00 0.01 0.04 0.11 0.23 0.41 0.65 0.83 0.86 0.85 0.76 0.62 0.56 0.56 0.59 0.67 0.71 0.61 0.55 0.56 0.53 0.47 0.45 0.46 0.48 0.52 0.53 0.51 0.48 0.41 0.35 0.33 0.36 0.39 0.39 0.38 0.39 0.41 0.42", "r²SCAN, half a hole": "0.00 0.00 0.00 0.02 0.07 0.15 0.26 0.40 0.61 0.84 0.94 0.93 0.86 0.77 0.71 0.68 0.73 0.82 0.77 0.69 0.69 0.70 0.64 0.56 0.53 0.56 0.60 0.63 0.63 0.63 0.57 0.46 0.41 0.42 0.44 0.44 0.42 0.41 0.45 0.48 0.47", "LAK, whole hole": "0.00 0.00 0.00 0.01 0.05 0.13 0.24 0.42 0.65 0.83 0.89 0.88 0.73 0.59 0.53 0.55 0.59 0.65 0.65 0.56 0.54 0.54 0.51 0.45 0.42 0.44 0.47 0.51 0.52 0.49 0.46 0.40 0.33 0.32 0.36 0.38 0.39 0.37 0.38 0.41 0.41"}, "peaks_in_eV_(and_Mb)": {"r²SCAN, whole hole": "533.3 (0.86), 536.9 (0.71), 541.9 (0.53)", "r²SCAN, half a hole": "533.2 (0.95), 536.6 (0.82), 542.2 (0.64), 545.2 (0.44)", "LAK, whole hole": "533.2 (0.90), 536.7 (0.66), 541.8 (0.52)"}, "edge_eV": {"r²SCAN, whole hole": 531.07, "r²SCAN, half a hole": 530.95, "LAK, whole hole": 531.03}, "mean_energy_eV": {"r²SCAN, whole hole": 538.45, "r²SCAN, half a hole": 538.53, "LAK, whole hole": 538.39}}, "absorption_with_the_defect": {"cross-section_in_Mb_at_every_0.5_eV_from_528_eV": {"r²SCAN, whole hole": "0.00 0.00 0.00 0.00 0.00 0.00 0.00 0.00 0.00 0.03 0.09 0.23 0.47 0.75 0.96 1.04 0.95 0.89 0.91 1.01 1.10 1.18 1.09 0.88 0.76 0.67 0.61 0.56 0.51 0.52 0.51 0.47 0.42 0.37 0.35 0.33 0.29 0.26 0.26 0.28 0.29", "r²SCAN, half a hole": "0.00 0.00 0.00 0.00 0.00 0.00 0.00 0.00 0.02 0.05 0.13 0.25 0.42 0.68 0.88 0.87 0.78 0.72 0.72 0.81 0.93 1.00 0.98 1.06 1.17 1.11 0.99 0.86 0.79 0.79 0.78 0.66 0.54 0.48 0.45 0.40 0.35 0.33 0.33 0.32 0.31", "LAK, whole hole": "0.00 0.00 0.00 0.00 0.00 0.00 0.00 0.00 0.00 0.03 0.08 0.20 0.42 0.74 1.03 1.12 1.00 0.93 0.93 0.97 1.03 1.08 1.03 0.86 0.72 0.64 0.58 0.54 0.50 0.50 0.51 0.49 0.43 0.37 0.33 0.32 0.30 0.27 0.26 0.28 0.29"}, "peaks_in_eV_(and_Mb)": {"r²SCAN, whole hole": "535.4 (1.04), 538.5 (1.18)", "r²SCAN, half a hole": "535.2 (0.90), 540.0 (1.17)", "LAK, whole hole": "535.4 (1.13), 538.6 (1.08)"}, "edge_eV": {"r²SCAN, whole hole": 533.55, "r²SCAN, half a hole": 533.52, "LAK, whole hole": 533.63}, "mean_energy_eV": {"r²SCAN, whole hole": 539.28, "r²SCAN, half a hole": 539.9, "LAK, whole hole": 539.26}}, "change_from_the_perfect_film_eV": {"edge": {"r²SCAN, whole hole": 2.48, "r²SCAN, half a hole": 2.57, "LAK, whole hole": 2.6}, "mean energy": {"r²SCAN, whole hole": 0.83, "r²SCAN, half a hole": 1.38, "LAK, whole hole": 0.87}}, "run_times": ["r²SCAN ground state, with core levels and field gradients, in VASP, 2 runs (168 to 169 atoms): 1,088 to 1,602 s each on 16 vCPUs (AMD EPYC).", "r²SCAN single point with a core hole, and its absorption at that density, in VASP, 2 runs (168 to 169 atoms): 1,973 to 2,774 s each on 16 vCPUs (AMD EPYC, Intel Xeon).", "r²SCAN single point with half a core hole, and its absorption at that density, in VASP, 2 runs (168 to 169 atoms): 1,870 to 2,077 s each on 16 vCPUs (AMD EPYC, Intel Xeon).", "LAK single point with a core hole, and its absorption at that density, in VASP, 2 runs (168 to 169 atoms): 2,314 to 6,541 s each on 16 vCPUs (AMD EPYC).", "LAK ground state, with core levels and field gradients, in VASP, 2 runs (168 to 169 atoms): 545 to 921 s each on 16 vCPUs (AMD EPYC)."]}